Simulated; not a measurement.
{"formula": "Cu3PSe3S", "space_group": "Cm", "property": "point defect", "of": {"defect": "Cr on Cu's site", "site": ["Cu", "4b", 0.0215, 0.2646, 0.5257]}, "method": {"name": "HSE06 supercell at one k-point, with the atoms held where r²SCAN left them after a search in PBEsol, and corrected for its size", "program": "VASP 6.6.1, with our DFT code for the band gap and the permittivities, our DFT code for the step to the valence-band top, and pydefect 0.10.1 for the correction", "known_error": "Twelve levels of V to Ni in five semiconductors, none an oxide or halide, lay 0.2 eV too near the valence band on average and up to 0.75. Any check of this hybrid's levels against measurement, here or in the notes, used r²SCAN's step from the supercell's highest filled level to the valence-band top. None was repeated with the hybrid's own step, which is used here. That step is calculated in our DFT code, and is taken to be the same in VASP."}, "notes": ["Where Cr has a partly filled d or f shell, its levels are less sure, since its structures and spins come from semilocal functionals, and a hybrid too can misplace such a shell.", "Only the nearest neighbours are listed, so longer bonds may be left out.", "The remaining notes are on the crystal's structure and ground state.", "r²SCAN puts Cu's and Ag's filled d levels too high, so such a compound's gap is typically 0.6 to 1.1 eV too narrow, and can close."], "caution": "Some of these results are doubtful; see the notes after them.", "values": {"host_band_gap_eV": 1.13, "stable_charges": [1, 0], "transition_levels": [{"charges": "+1/0", "above_valence_band_eV": 0.52, "below_conduction_band_eV": 0.61}]}, "structure": {"cell": {"a": 7.631, "b": 7.695, "c": 6.525, "beta": 125.21}, "sites": [["Cu", "2a", 0, 0, 0], ["Cu", "4b", 0.0215, 0.2646, 0.5257], ["P", "2a", 0.5215, 0, 0.0083], ["Se", "2a", 0.1551, 0, 0.7593], ["Se", "4b", 0.1388, 0.2603, 0.2568], ["S", "2a", 0.6315, 0, 0.7748]], "relaxed_in": "r²SCAN", "starting_structure": "a calculated one from the Open Quantum Materials Database"}, "ground_state": {"method": "r²SCAN", "program": "our DFT code", "energy_above_hull_meV_per_atom": 11, "magnetic_order": "none"}, "notes_on_the_results": {"notes": ["Charges from +3 to −3 were calculated, in a supercell of 48 atoms whose images lie 10.1 Å apart. There, at one mean-value k-point, away from Γ, VASP relaxed 41 defect structures with PBEsol, and then, with r²SCAN, the best at each charge that the defect held. A relaxation stops, often at its first step in the second functional, once it is predicted to gain under 4 meV more in the first or 8 meV in the second, and that gain is counted. One that runs out of steps may have up to 50 meV left. The size correction (after Kumagai and Oba) uses a static permittivity of 12.4 to 13.0 by axis, from our DFT code's perturbation theory with r²SCAN. That functional gives this crystal a direct gap of only 0.52 eV, so the permittivity is a rough one, from a coarse k-mesh that avoids the points of high symmetry. Of two sites it is on the one that is lowest at a charge of +3, by 0.28 eV in PBEsol. Its other charges were started only there, and on another site its levels may differ.", "VASP then ran HSE06 on four of the defect's structures and on the perfect cell, with the atoms held. Those are the states that were stable in r²SCAN or might become so, with any other spin that lay lowest in PBEsol but that neither of the two could hold, and the hybrid hasn't tested any other charge. The valence-band top is the perfect cell's highest level, moved by HSE06's own step from its k-point to the true top, and the gap of 1.1 eV is HSE06's by our DFT code. The step from the perfect cell's highest filled level to the valence-band top is 0.28 eV, by two HSE06 runs in our DFT code on r²SCAN's structures: the perfect supercell at its one k-point, and the crystal's own cell on a k-mesh. Having only one k-point shifts that level, usually downwards through the exact exchange, and counting the step from it cancels that error.", "As the Fermi level rises through the gap, the defect's charge goes from +1 to 0. (+1/0) lies 0.52 eV above the valence-band top and 0.61 eV below the conduction-band bottom. No negative state was found to be stable in the gap.", "Counting from the valence-band top, the study from r²SCAN's energies, in the same gap, has (+1/0) at 0.66 eV.", "At a charge of +1, with four unpaired electrons and 93% of the atoms' spin on one Cr, it has 1 S at 2.34 Å and 3 Se at 2.47 to 2.54 Å, where Cu had 1 S at 2.25 Å and 3 Se at 2.39 Å. At a charge of 0, with five unpaired electrons and 91% of the atoms' spin on one Cr, it has 1 S at 2.36 Å and 3 Se at 2.50 to 2.52 Å, where Cu had 1 S at 2.25 Å and 3 Se at 2.39 Å.", "The remaining notes are on the crystal's structure and ground state.", "The crystal lies 11 meV per atom above another structure of this formula, one from our own calculations in space group Pmn2_1."]}, "run_times": {"this_property": ["Our DFT code, r²SCAN single point (8 atoms, 60 k-points): 7 s on 4 vCPUs (Intel Xeon 6975P-C).", "Our DFT code, HSE06 single point with band energies (8 atoms, 100 k-points, bands at 3 k-points): 86 s on 16 vCPUs (AMD EPYC).", "Our DFT code, r²SCAN single point with band energies (8 atoms, 128 k-points, bands at 4 k-points): 14 s on 4 vCPUs (AMD EPYC).", "Our DFT code, r²SCAN DFPT permittivity and Born charges with their ground state (8 atoms, 60 k-points): 2.8 min on 16 vCPUs (AMD EPYC).", "Our DFT code, r²SCAN DFPT Γ-point phonons with their ground state (8 atoms, 60 k-points): 11 min on 16 vCPUs (AMD EPYC).", "pydefect, finite-size charge corrections, 53 runs: 2 to 3 s each on 4 vCPUs (AMD EPYC), summing to 2.1 min.", "Our DFT code, HSE06 single point of the perfect supercell for the step to the valence-band top (48 atoms, 1 k-point): 31 s on 16 vCPUs (Intel Xeon).", "Our DFT code, HSE06 single point with band edges for the step to the valence-band top (8 atoms, 125 k-points): 55 s on 16 vCPUs (Intel Xeon).", "Its runs, timed or not, include those on the perfect crystal, and the semilocal search for the defect's structures."]}}